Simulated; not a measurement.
{"series": "The ions of Hf(MeCp)ₙ(OMe), in the gas", "what_changes": "the number of MeCp ligands, n", "about": "These values are gathered from the members' own records, and the series may have further members that aren't given here. A pair of members is compared in the methods that have both. The methods disagree on it if two put it in opposite orders, each by more than any stated margin, and it's otherwise too close to tell if one is within that margin. Signs are counted likewise. A percentage is null where the mean size is within the margin. Agreement between methods doesn't show that they're right.", "quantities": [{"quantity": "the vertical ionisation energy, in eV", "methods_and_checks": ["Single points in PySCF, in a triple-zeta basis with diffuse functions (quadruple zeta for CCSD(T)), on ωB97X-D3(BJ) structures, with a shared spin–orbit shift and, unless the value is vertical, zero-point energy. A member may never have been made. The check that follows covers only the members that are marked as within it. On 24 measured vertical ionisation energies of transition metals' compounds (d⁰ and d¹⁰ halides and oxides, metallocenes and two carbonyls), ωB97M-V is off by a mean of 0.22 eV (2.3%), which passes the limit of 5% that was set beforehand, as do its trends."], "members": [{"member": "Hf(OMe)", "note": "In ωB97M-V, Hf(OMe)⁺ at the neutral's structure is a mixture of spins (⟨S²⟩ is 0.19, against 0.00 for a pure singlet), and no energy is corrected for that.", "ωB97M-V": 6.27, "PBE0-D3(BJ)": 6.27, "r²SCAN-D4": 6.22, "B2GP-PLYP-D3(BJ)": 6.24, "CCSD(T)": 6.29}, {"member": "Hf(MeCp)2(OMe)", "ωB97M-V": 5.32, "PBE0-D3(BJ)": 5.35, "r²SCAN-D4": 5.44, "B2GP-PLYP-D3(BJ)": 5.28}], "agreement": {"margin": 0.05, "all methods": {"on_each_member's_sign": {"agree": 2, "disagree": 0}, "on_each_pair's_order": {"agree": 1, "disagree": 0}}, "PBE0-D3(BJ) against ωB97M-V": {"on_each_member's_sign": {"agree": 2, "disagree": 0}, "on_each_pair's_order": {"agree": 1, "disagree": 0}, "mean_difference": 0.015, "mean_absolute_difference_as_percent_of_the_mean_size": 0.3, "mean_absolute_difference_in_changes_between_members_as_percent_of_their_mean_size": 3.2}, "r²SCAN-D4 against ωB97M-V": {"on_each_member's_sign": {"agree": 2, "disagree": 0}, "on_each_pair's_order": {"agree": 1, "disagree": 0}, "mean_difference": 0.035, "mean_absolute_difference_as_percent_of_the_mean_size": 1.5, "mean_absolute_difference_in_changes_between_members_as_percent_of_their_mean_size": 17.9}, "B2GP-PLYP-D3(BJ) against ωB97M-V": {"on_each_member's_sign": {"agree": 2, "disagree": 0}, "on_each_pair's_order": {"agree": 1, "disagree": 0}, "mean_difference": -0.035, "mean_absolute_difference_as_percent_of_the_mean_size": 0.6, "mean_absolute_difference_in_changes_between_members_as_percent_of_their_mean_size": 1.1}}}, {"quantity": "the adiabatic ionisation energy, in eV", "methods_and_checks": ["Single points in PySCF, in a triple-zeta basis with diffuse functions (quadruple zeta for CCSD(T)), on ωB97X-D3(BJ) structures, with a shared spin–orbit shift and, unless the value is vertical, zero-point energy. A member may never have been made. Each ion has the lowest form that any start reached. Other isomers weren't searched for, and may lie lower. The check that follows covers only the members that are marked as within it. On 23 measured adiabatic ionisation energies of transition metals' compounds (small oxides, carbonyls, Cp compounds and three monofluorides), ωB97M-V is off by a mean of 0.22 eV (2.9%), which passes the limit of 5% that was set beforehand, as do its trends."], "members": [{"member": "Hf(OMe)", "note": "In the reference determinant of CCSD(T), Hf(OMe)⁺ is a mixture of spins (⟨S²⟩ is 0.44, against 0.00 for a pure singlet), which makes CCSD(T) less sure.", "ωB97M-V": 6.11, "PBE0-D3(BJ)": 6.13, "r²SCAN-D4": 6.1, "B2GP-PLYP-D3(BJ)": 6.03, "CCSD(T)": 6.15}, {"member": "Hf(MeCp)2(OMe)", "ωB97M-V": 5.25, "PBE0-D3(BJ)": 5.28, "r²SCAN-D4": 5.37, "B2GP-PLYP-D3(BJ)": 5.22}], "agreement": {"margin": 0.05, "all methods": {"on_each_member's_sign": {"agree": 2, "disagree": 0}, "on_each_pair's_order": {"agree": 1, "disagree": 0}}, "PBE0-D3(BJ) against ωB97M-V": {"on_each_member's_sign": {"agree": 2, "disagree": 0}, "on_each_pair's_order": {"agree": 1, "disagree": 0}, "mean_difference": 0.025, "mean_absolute_difference_as_percent_of_the_mean_size": 0.4, "mean_absolute_difference_in_changes_between_members_as_percent_of_their_mean_size": 1.2}, "r²SCAN-D4 against ωB97M-V": {"on_each_member's_sign": {"agree": 2, "disagree": 0}, "on_each_pair's_order": {"agree": 1, "disagree": 0}, "mean_difference": 0.055, "mean_absolute_difference_as_percent_of_the_mean_size": 1.1, "mean_absolute_difference_in_changes_between_members_as_percent_of_their_mean_size": 15.1}, "B2GP-PLYP-D3(BJ) against ωB97M-V": {"on_each_member's_sign": {"agree": 2, "disagree": 0}, "on_each_pair's_order": {"agree": 1, "disagree": 0}, "mean_difference": -0.055, "mean_absolute_difference_as_percent_of_the_mean_size": 1.0, "mean_absolute_difference_in_changes_between_members_as_percent_of_their_mean_size": 5.8}}}, {"quantity": "the peak of the total cross section for ionisation by electrons, in Å²", "methods_and_checks": ["The binary-encounter-Bethe (BEB) model, on PySCF's Hartree–Fock orbitals with its threshold moved to DFT's ionisation energy, or on G₀W₀'s levels from ωB97X-D3(BJ). Both have core potentials beyond Ne. On 1 measured peak cross section of a transition metal's compound, BEB on Hartree–Fock's levels is off by 0.30 Å² (2.0%), but that is too few to judge."], "members": [{"member": "Hf(OMe)", "BEB on Hartree–Fock's levels": 10.9, "BEB on G₀W₀'s levels": 11.8}, {"member": "Hf(MeCp)2(OMe)", "BEB on Hartree–Fock's levels": 36.0, "BEB on G₀W₀'s levels": 41.4}], "agreement": {"BEB on G₀W₀'s levels against BEB on Hartree–Fock's levels": {"on_each_member's_sign": {"agree": 2, "disagree": 0}, "on_each_pair's_order": {"agree": 1, "disagree": 0}, "mean_difference": 3.15, "mean_absolute_difference_as_percent_of_the_mean_size": 13.4, "mean_absolute_difference_in_changes_between_members_as_percent_of_their_mean_size": 17.9}}}, {"quantity": "the mean static electronic polarisability, in Å³", "methods_and_checks": ["ωB97M-V without its VV10 term, in PySCF, with all electrons in x2c-TZVPPall and diffuse functions. The polarisability is the electronic part alone, from the dipole in small static fields. The check that follows covers only the members that are marked as within it. On 16 measured polarisabilities (of hydrides, halides, three metallocenes and OsO4), ωB97M-V is off by a mean of 0.31 Å³ (3.6%), which passes the limit of 6% that was set beforehand, as do its trends."], "members": [{"member": "Hf(OMe)", "ωB97M-V": 16.2}, {"member": "Hf(MeCp)2(OMe)", "ωB97M-V": 27.4}]}]}